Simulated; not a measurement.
{"formula": "Sr12Au5N2", "space_group": "C2/m", "property": "orbital make-up of the electronic states", "method": {"name": "r²SCAN, with Löwdin's projections of the states", "program": "our DFT code", "known_error": "In our tests on 61 crystals, our DFT code and VASP agreed within 0.05 eV on a centre and 1 point on a share nine times in ten, but another choice of orbitals often changes a share by 10 to 60% of itself, and typically moves a centre by 0.1 eV, or by 0.3 for an early metal's d and 0.7 for a metal's p."}, "notes": ["Our DFT code projects the states on free atoms' orbitals, made orthogonal by Löwdin's method, and our own script averages over energy, so counts and shares are approximate.", "A shell's centre is the mean energy of the middle 80% of its filled states, over all its element's atoms, and its marks are the means around their 10% and 90% points. Its count includes its share of the bonds, so a formally empty shell has one too.", "What a shell has below the lowest energy that is counted, as in the 2s bands of N, O and F, is left out, so its count can be short.", "Energies are from the Fermi level, and states are counted down to −12 eV. A shell may have gaps between its marks, so its centre is a mean and needn't be a level. Weight in a distant band can pull a mark far out, and the centre too.", "Densities of states are of both spins, and are converged to about 5%, except beside narrow peaks and in dips. Those at the Fermi level are averaged over about 0.1 eV, so beside a steep edge they take in its tail.", "The rest of the states lies in shells that aren't named, such as most elements' outer s, or in no orbital, as between the atoms. Most metals' empty p shells aren't projected on, so their neighbours' counts and shares take in part of that weight.", "The empty d shell of Sr is projected on for the shares, and not for the counts.", "The d shell of Sr is wide enough to take in part of the neighbours' states, so its weight at the Fermi level can be too high.", "These states are calculated without spin–orbit coupling, which would split Au 5d."], "structure": {"cell": {"a": 17.096, "b": 7.978, "c": 9.829, "beta": 106.86}, "sites": [["Sr", "4i", 0.0024, 0, 0.3224], ["Sr", "4i", 0.4999, 0, 0.6842], ["Sr", "8j", 0.1493, 0.2493, 0.0725], ["Sr", "8j", 0.1592, 0.2577, 0.5819], ["Au", "2a", 0, 0, 0], ["Au", "4i", 0.307, 0, 0.1484], ["Au", "4i", 0.3102, 0, 0.6601], ["N", "4h", 0, 0.2456, 0.5]], "relaxed_in": "r²SCAN", "starting_structure": "a calculated one from the Alexandria database"}, "values": {"filled_shells": {"Au 5d": {"electrons_per_atom": 9.9, "centre_eV": -4.9, "lower_mark_eV": -5.0, "upper_mark_eV": -4.8}, "N 2p": {"electrons_per_atom": 4.9, "centre_eV": -2.24, "lower_mark_eV": -2.6, "upper_mark_eV": -1.4}}, "states_at_the_fermi_level_per_eV_per_atom": 0.39, "mean_states_per_eV_per_atom_in_ranges_from_the_fermi_level": {"−1.5 to 0 eV": 0.45, "−0.3 to 0 eV": 0.32, "0 to 0.3 eV": 0.56, "0 to 1.5 eV": 0.86}, "shares_at_the_fermi_level_percent": {"Sr 4d": 59, "N 2p": 4, "Au 5d": 1, "the rest": 35}, "states_at_the_fermi_level_per_eV_per_atom_of_its_element": {"Sr 4d": 0.36, "Au 5d": 0.018, "N 2p": 0.16}}, "ground_state": {"method": "r²SCAN", "program": "our DFT code", "energy_above_hull_meV_per_atom": 43, "magnetic_order": "none"}, "notes_on_the_results": {"notes": ["Within 1.5 eV of the Fermi level the density of states, per eV and atom and averaged over about 0.1 eV, is highest (1.21) at +0.90 eV. Within 1.5 eV of the Fermi level it is lowest (0.18) at the lower end of that range."]}, "run_times": {"this_property": ["Our DFT code, r²SCAN single point with density of states, 2 runs (19 atoms, 100 k-points, 567-point k-mesh for the density of states): 89 to 91 s each on 16 vCPUs (AMD EPYC).", "Of these, the runs added for the analysis of the shells (methods run: r²SCAN) used 24 vCPU-minutes.", "Of these, the runs added for the analysis of the Fermi level (methods run: r²SCAN) used 24 vCPU-minutes.", "A calculation may also rest on runs that weren't added for it."]}}